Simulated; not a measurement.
{"formula": "Gd4Si2O7S3", "space_group": "I4_1/amd", "property": "Bader charges", "method": {"name": "r²SCAN, with Bader's analysis of the density", "program": "our DFT code", "known_error": "In our tests on over 100 crystals, our DFT code's and VASP's mean charges of an element differed by 0.01 e in the median, and by about 0.3 e at most, in perchlorates, where our DFT code's match a calculation with all the electrons."}, "notes": ["Sites are numbered by element in the order of the structure's list, and are given only where an element's atoms differ by 0.05 e or more.", "A Bader charge is not an oxidation state: in a salt it's usually smaller, and in an alloy it also counts how the atoms share the space.", "Our own script averages the atoms' charges, and gives any maximum of the density on a bond between two like atoms of a non-metal or metalloid to those atoms.", "The remaining notes are on the crystal's structure and ground state.", "The gap in r²SCAN is typically 20 to 30% too narrow, by our tests.", "r²SCAN can choose the wrong magnetic order, or give one to a crystal that really has none."], "caution": "The crystal's structure or ground state is in some doubt; see the notes after the results.", "structure": {"origin_choice": 2, "cell": {"a": 11.775, "c": 13.828}, "sites": [["Gd", "16g", 0.1717, 0.4217, 0.875], ["Gd", "16h", 0, 0.0135, 0.342], ["Si", "16h", 0, 0.1252, 0.0969], ["O", "8e", 0, 0.25, 0.1476], ["O", "16h", 0, 0.0198, 0.1744], ["O", "32i", 0.121, 0.1092, 0.0423], ["S", "4a", 0, 0.75, 0.125], ["S", "4b", 0, 0.25, 0.375], ["S", "16f", 0.3527, 0, 0]], "relaxed_in": "r²SCAN", "starting_structure": "a measured one from the Crystallography Open Database"}, "values": {"mean_charges_e": {"Gd": 2.12, "Si": 3.31, "O": -1.6, "S": -1.31}, "charges_of_unlike_sites_e": {"O1": -1.71, "O2": -1.57, "O3": -1.59}, "mean_basin_volumes_Å3": {"Gd": 15.0, "Si": 2.8, "O": 13.4, "S": 26.8}}, "ground_state": {"method": "r²SCAN", "program": "our DFT code", "energy_above_hull_meV_per_atom": 0, "magnetic_order": "ferrimagnetic", "kind_of_order_is_decided_in_this_method": false}, "notes_on_the_results": {"notes": ["The remaining notes are on the crystal's structure and ground state.", "The magnetic order is undecided, since the lowest states are too close to rank with confidence. Its opposed Gd moments are equal, as in an antiferromagnet, and it counts as ferrimagnetic only because no symmetry relates their sites."]}, "run_times": {"this_property": ["Our DFT code, r²SCAN single point with Bader charges (64 atoms, 4×4×4 k-mesh, spin-polarised): 2.7 min on 16 vCPUs (AMD EPYC)."]}}